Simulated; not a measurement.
{"formula": "Sr2MnGe2OS6", "space_group": "P-42_1m", "property": "magnetic ordering temperature, exchange couplings and magnons", "method": {"name": "r²SCAN fit to collinear orders' energies, with a classical Monte Carlo", "program": "The DFT code and UppASD 6.0.2", "known_error": "On insulators in our tests, it came within a quarter of the measured ordering temperature for 8 of 17, and was mostly too high."}, "notes": ["The couplings are from the energies of collinear orders, with the relaxed crystal held. 10 runs were made, in cells of up to 48 atoms. The k-meshes have 8 to 16 points.", "The magnons are from linear spin-wave theory without anisotropy.", "The Curie–Weiss temperature is much rougher than an ordering temperature, and can have the wrong sign where couplings compete.", "A coupling's neighbours are the number of such pairs that an atom of its first site has, on average.", "With the same couplings, quantum spins S would have mean-field and Curie–Weiss temperatures (S + 1)/S times as large as these classical ones.", "For Cr, Mn, Fe and Ni, r²SCAN's couplings are about 1.2 to 2.2 times too strong (judging by Alaei et al., arXiv:2504.15764). Classical spins order too low, which partly hides that in the temperature.", "The remaining notes are on the crystal's structure and ground state.", "r²SCAN can choose the wrong magnetic order, or give one to a crystal that really has none."], "caution": "Some of these results are doubtful; see the notes after them.", "values": {"neel_temperature_K": 32, "mean_field_temperature_K": 50, "curie_weiss_temperature_K": -50, "model_keeps_the_order": true, "magnon_bandwidth_meV": 5.2, "fastest_magnon_speed_km_per_s": 3.7, "slowest_magnon_speed_km_per_s": 1.3, "mean_spins_with_what_they_induce_μB": {"Mn": 5.0}, "chief_couplings": [{"pair": "Mn–Mn", "distance_Å": 6.75, "neighbours": 4, "spins": "opposed", "J_meV": -2.98}, {"pair": "Mn–Mn", "distance_Å": 9.17, "neighbours": 8, "spins": "opposed", "J_meV": -0.12}]}, "structure": {"cell": {"a": 9.543, "c": 6.215}, "sites": [["Sr", "4e", 0.1577, 0.6577, 0.4956], ["Mn", "2a", 0, 0, 0], ["Ge", "4e", 0.3748, 0.8748, 0.0851], ["O", "2c", 0, 0.5, 0.7969], ["S", "4e", 0.3662, 0.8662, 0.7391], ["S", "8f", 0.062, 0.1795, 0.7483]], "relaxed_in": "r²SCAN", "starting_structure": "a measured one from the Crystallography Open Database"}, "ground_state": {"method": "r²SCAN", "program": "dft", "energy_above_hull_meV_per_atom": 0, "magnetic_order": "antiferromagnetic"}, "notes_on_the_results": {"notes": ["They are fitted to E = −Σ J e·e over pairs of unit vectors, so a positive J favours parallel spins. There are 3 couplings, out to 9.2 Å, which take in those of longer bonds. Of the couplings, 1 is too small to tell from none, and taken as none. The fit misses the energies by 0.27 meV per spin, where those energies span 13 meV per spin. So large a misfit could hide weak couplings that matter, so the results are rough.", "All of one atom's couplings add up to: Mn +12.9 meV. In such a sum each counts as positive where it favours this order. In the model, parallel spins lie 13 meV per spin above this order, with the structure held.", "In the model this order is stable against every small turn, so no spiral, canting or other order lies lower.", "The remaining notes are on the crystal's structure and ground state.", "Without a U, the gap in r²SCAN of a compound with moments on an open d shell can be several times too narrow."]}, "run_times": {"this_property": ["r²SCAN single point, 2 runs (24 atoms, 16 k-points, spin-polarised): 28 to 31 s each on 4 vCPUs (AMD EPYC).", "r²SCAN single point, 8 runs (48 atoms, 8 k-points, spin-polarised): 11 to 24 s each on 16 vCPUs (AMD EPYC), summing to 2.4 min.", "UppASD, classical Heisenberg Monte Carlo temperature scan with the model's ground state and spin waves (2 spins and 12 couplings per cell, supercells of some thousands of spins): 23 s on 16 vCPUs (AMD EPYC).", "Together these used 48 vCPU-minutes."]}}